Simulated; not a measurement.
{"formula": "Tl3US4", "space_group": "Cmmm", "property": "band gap", "method": {"name": "HSE06, without phonons or spin–orbit coupling", "program": "dft", "known_error": "We have no test on such magnets, and in our tests on four magnetic dioxides of actinides HSE06 missed the measured gap by 0.3 eV on average."}, "notes": ["Whether the gap is direct is judged in the zone of the magnetic cell, which is twice as large as the crystal's primitive cell and folds its bands.", "Spin–orbit coupling, which is left out, may narrow or close this gap.", "In our tests on 202 insulators with thallium, it took 0.15 eV off the gap in the median, and up to 1.0.", "HSE06 with spin–orbit coupling isn't set up here for magnets.", "The remaining notes are on the crystal's structure and ground state.", "A partly filled 5f shell has several states in r²SCAN, and a calculation can end in one that is up to 0.1 eV per atom above the lowest, with another gap and another ranking of the magnetic orders.", "The ground state's moments on uranium are the spins alone, without the orbital moments that spin–orbit coupling brings. The real moments on uranium, and their order, may be quite different, or they may vanish.", "r²SCAN puts the filled 5f levels of uranium too high and the empty ones too low, so the real gap may be much wider than r²SCAN's.", "The ground state's two gaps alone don't show whether spin–orbit coupling has inverted the bands.", "r²SCAN+rVV10 can choose the wrong magnetic order, or give one to a crystal that really has none."], "caution": "The crystal's structure or ground state is in some doubt; see the notes after the results.", "values": {"band_gap_eV": 0.95, "gap_type": "indirect", "least_direct_gap_eV": 1.02, "band_gap_with_spin_orbit_eV": null}, "structure": {"cell": {"a": 8.865, "b": 12.27, "c": 4.092}, "sites": [["Tl", "2a", 0, 0, 0], ["Tl", "4f", 0.25, 0.25, 0.5], ["U", "2b", 0.5, 0, 0], ["S", "4h", 0.2973, 0, 0.5], ["S", "4i", 0, 0.2943, 0]], "relaxed_in": "r²SCAN+rVV10", "starting_structure": "a calculated one from the Alexandria database"}, "ground_state": {"method": "r²SCAN+rVV10", "program": "dft", "energy_above_hull_meV_per_atom": 32, "band_gap_eV": 0.37, "band_gap_with_spin_orbit_eV": 0.17, "magnetic_order": "antiferromagnetic"}, "notes_on_the_results": {"notes": ["The remaining notes are on the crystal's structure and ground state.", "Another structure of this formula, one built by analogy with a form of Na₃US₄, in space group P2/c, lies 26 meV per atom below the crystal."]}, "run_times": {"this_property": ["HSE06 single point with band energies, 2 runs (16 atoms, 16 k-points, bands at 4 k-points, spin-polarised): 4.1 to 5.4 min each on 16 vCPUs (AMD EPYC).", "PBEsol+U single point, 2 runs (16 atoms, 2×2×2 k-mesh, spin-polarised): 11 to 27 s each on 4 vCPUs.", "PBEsol+U search for the lowest filling of the orbitals (16 atoms, 2×2×2 k-mesh, spin-polarised, light settings): 45 s on 4 vCPUs (Intel Xeon).", "Together these used 2.6 vCPU-hours."]}}